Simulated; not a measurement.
{"formula": "Cu2CoTe3", "space_group": "C2/m", "property": "optical response and colour of a metal", "method": {"name": "r²SCAN", "program": "dft", "known_error": "In our tests on 21 metals, its reflectance near 633 nm missed the measured one by 4 percentage points in the median, but by 19 to 28 in copper, TiN and AuAl₂, and in an earlier test by 38 in VN."}, "notes": ["The spectrum is that of independent particles, without local fields or spin–orbit coupling. The free electrons' damping isn't calculated, but taken as 0.1 eV. The transitions between bands are smeared by 0.1 eV, and their lifetimes, which would smooth peaks and dips, are left out.", "A reflectance is a flat surface's at normal incidence, and the colour is that of its mirror reflection in daylight. They and ε are means over polarisations. The film is free-standing and has that mean ε, and the sunlight is AM1.5G. The sphere is far smaller than the wavelength, and a value for a range is a mean over photon energy.", "r²SCAN puts the filled d bands of Cu too high, so any transitions from them begin too low, in a true metal by some tenths of an eV.", "The lowest plasmon is taken as the first energy at which ε₁ rises through zero with an ε₂ under 2, or under 5 if that zero is sharp. The strongest peak of energy loss can lie far higher. Over 8 eV ε₁ often grazes zero, so the plasmon can be many eV wide, and another zero could have counted. Its energy hasn't been tested against measurement."], "caution": "The crystal's structure or ground state is in some doubt; see the notes after the results.", "values": {"unscreened_plasma_energy_of_free_electrons_eV": 2.61, "least_unscreened_plasma_energy_over_polarisations_eV": 1.55, "polarisation_of_plasmon_and_onset": "in the direction in which the crystal conducts best", "lowest_plasmon_eV": 16.92, "interband_onset_eV": null, "reflectance_percent": {"450 nm": 37, "550 nm": 42, "633 nm": 49, "650 nm": 48}, "permittivity_at_633_nm": {"ε1": 0.78, "ε2": 14}, "interband_ε2": {"0.5 eV": 41, "0.75 eV": 28, "1 eV": 20, "1.25 eV": 21, "1.5 eV": 15, "2 eV": 14, "3 eV": 7.3, "5 eV": 8.1}, "colour_CIELAB": {"L*": 72, "a*": 3, "b*": 8, "C*": 9}, "sunlight_absorbed_by_an_opaque_piece_percent": 52, "daylight_through_a_10_nm_film_percent": 38, "width_of_hyperbolic_range_eV": 0.0, "absorption_of_a_small_sphere_in_water_um2_per_um3": {"400 to 700 nm": 22, "700 to 1350 nm": 7.0}, "mean_interband_ε2_from_800_to_2500_nm": 24}, "structure": {"cell": {"a": 19.873, "b": 3.936, "c": 6.791, "beta": 95.71}, "sites": [["Cu", "4i", 0.0293, 0, 0.1672], ["Cu", "4i", 0.2871, 0, 0.5689], ["Co", "4i", 0.3348, 0, 0.9442], ["Te", "4i", 0.1018, 0, 0.8693], ["Te", "4i", 0.245, 0, 0.1995], ["Te", "4i", 0.4142, 0, 0.6525]], "relaxed_in": "r²SCAN", "starting_structure": "a calculated one from the Alexandria database"}, "ground_state": {"method": "r²SCAN", "program": "dft", "energy_above_hull_meV_per_atom": 99, "magnetic_order": "none", "kind_of_order_is_decided_in_this_method": false}, "notes_on_the_results": {"notes": ["The free electrons' plasma energy is 2.61 eV (3.8 along b, 1.9 at 27° from a and 1.6 at 33° from c). The plasmon is given for light polarised in the direction in which the crystal conducts best. That polarisation's ε₁ first rises through zero at 1.60 eV, but with an ε₂ of 14 that is too damped to count as a plasmon. The lowest zero that is sharp, or has little loss, is the plasmon at 16.92 eV.", "Up to 8 eV, the mean ε₂ of the transitions between bands has a local peak of 8.2 at 4.9 eV. For light polarised in the direction in which the crystal conducts best, the ε₂ of the transitions between bands is already over 1 at 0.3 eV, the lowest energy that is looked at, so no onset is given. A clear window, in which it stays under 1 just above the plasmon, is looked for only where the plasmon lies under 5 eV.", "At 633 nm, by axis, ε is −2.3 + 13i at 26° from a, −1.3 + 15i along b and 5.9 + 16i at 20° from c. Depending on the polarisation, the reflectance runs from 45 to 50%, a contrast of 5 points.", "Between 0.5 and 5 eV, a small sphere of it in water absorbs with its most prominent peak at 3.16 eV, where its cross-section for each volume is 32 μm² per μm³ and ε is 0.49 + 6.3i for the polarisation that absorbs most. By 5 eV that cross-section has risen further, to 43. The sphere's plasmon needs ε₁ near −3.5 and a small ε₂.", "From 0.3 eV, the lowest energy that is looked at, to 2.63 eV, ε₁ is negative for one polarisation and positive for another, and that is the widest of several such stretches. But to count as hyperbolic it has to be larger in size than ε₂ in both, and no such range is 0.05 eV wide. Within that stretch it comes nearest at 0.37 eV, where ε is −59 + 73i along b and 28 + 35i at 45° from c.", "The remaining notes are on the crystal's structure and ground state.", "The magnetic order is undecided, since the lowest states are too close to rank with confidence."]}, "run_times": {"this_property": ["r²SCAN single point with independent-particle optics (12 atoms, 288 k-points, 144-point k-mesh for the optics, 189 bands, k·p interpolation between the k-points): 97 s on 16 vCPUs (Intel Xeon)."]}}